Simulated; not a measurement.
{"formula": "Pd2PtGa2", "space_group": "Cmc2_1", "property": "orbital make-up of the electronic states", "method": {"name": "r²SCAN, with Löwdin's projections of the states", "program": "our DFT code", "known_error": "In our tests on 61 crystals, our DFT code and VASP agreed within 0.05 eV on a centre and 1 point on a share nine times in ten, but another choice of orbitals often changes a share by 10 to 60% of itself, and typically moves a centre by 0.1 eV, or by 0.3 for an early metal's d and 0.7 for a metal's p."}, "notes": ["Our DFT code projects the states on free atoms' orbitals, made orthogonal by Löwdin's method, and our own script averages over energy, so counts and shares are approximate.", "A shell's centre is the mean energy of the middle 80% of its filled states, over all its element's atoms, and its marks are the means around their 10% and 90% points. Its count includes its share of the bonds, so a formally empty shell has one too.", "Energies are from the Fermi level, and states are counted down to −12 eV, or −17 for Ga 4s and Ga 4p. A shell may have gaps between its marks, so its centre is a mean and needn't be a level. Weight in a distant band can pull a mark far out, and the centre too.", "Densities of states are of both spins, and are converged to about 5%, except beside narrow peaks and in dips. Those at the Fermi level are averaged over about 0.1 eV, so beside a steep edge they take in its tail.", "The rest of the states lies in shells that aren't named, such as most elements' outer s, or in no orbital, as between the atoms. Most metals' empty p shells aren't projected on, so their neighbours' counts and shares take in part of that weight.", "These states are calculated without spin–orbit coupling, which would split Pt 5d."], "values": {"filled_shells": {"Pd 4d": {"electrons_per_atom": 9.3, "centre_eV": -3.36, "lower_mark_eV": -5.4, "upper_mark_eV": -1.6}, "Pt 5d": {"electrons_per_atom": 9.0, "centre_eV": -3.54, "lower_mark_eV": -5.7, "upper_mark_eV": -1.6}, "Ga 4s": {"electrons_per_atom": 1.1, "centre_eV": -7.14, "lower_mark_eV": -9.4, "upper_mark_eV": -1.8}, "Ga 4p": {"electrons_per_atom": 2.0, "centre_eV": -4.13, "lower_mark_eV": -7.6, "upper_mark_eV": -0.8}}, "states_at_the_fermi_level_per_eV_per_atom": 0.32, "mean_states_per_eV_per_atom_in_ranges_from_the_fermi_level": {"−1.5 to 0 eV": 0.47, "−0.3 to 0 eV": 0.32, "0 to 0.3 eV": 0.33, "0 to 1.5 eV": 0.3}, "shares_at_the_fermi_level_percent": {"Ga 4p": 36, "Pd 4d": 29, "Pt 5d": 15, "Ga 4s": 9, "the rest": 11}, "states_at_the_fermi_level_per_eV_per_atom_of_its_element": {"Pd 4d": 0.23, "Pt 5d": 0.24, "Ga 4s": 0.073, "Ga 4p": 0.29}}, "structure": {"cell": {"a": 4.056, "b": 13.759, "c": 5.401}, "sites": [["Pd", "4a", 0, 0.0227, 0], ["Pd", "4a", 0, 0.1784, 0.3773], ["Pt", "4a", 0, 0.3792, 0.2144], ["Ga", "4a", 0, 0.2058, 0.9005], ["Ga", "4a", 0, 0.4319, 0.7557]], "relaxed_in": "r²SCAN", "starting_structure": "a calculated one from the Alexandria database"}, "ground_state": {"method": "r²SCAN", "program": "our DFT code", "energy_above_hull_meV_per_atom": 55, "magnetic_order": "none"}, "notes_on_the_results": {"notes": ["Within 1.5 eV of the Fermi level the density of states, per eV and atom and averaged over about 0.1 eV, is highest (1.09) at −1.45 eV. Within 1.5 eV of the Fermi level it is lowest (0.24) at +1.05 eV."]}, "run_times": {"this_property": ["Our DFT code, r²SCAN single point with density of states (10 atoms, 567 k-points, 3,468-point k-mesh for the density of states): 1.9 min on 16 vCPUs (AMD EPYC)."]}}